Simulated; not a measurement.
{"fragment": "CH3C(CH3)NCHCHN", "formula": "C5H8N2", "face": "NiAl(100)", "about": "Part of a network of reactions for the thermal atomic layer deposition of NiAl on itself. The slab was cut from the crystal at rev-vdW-DF2's lattice (a = 2.881 Å), and is 8.6 Å thick, with its lowest 57% of atoms held and Al outermost. In rev-vdW-DF2 its surface energy is 26% above that of the lowest face that was tried, (110), at chemical potentials midway between those of the film's equilibria with its two neighbouring solids. In rev-vdW-DF2's tests of this slab with Cl, CO and an adatom, a finer k-mesh than the energies' moved an energy of adsorption by up to 0.02 eV (1.4%), a wider cell (where the site was the same) by 0.007 eV (0.4%), and more held layers by 0.03 eV (1.9%), where the percentages are of those energies' mean size.", "method": "Plane-wave PAW DFT. rev-vdW-DF2 made the structures and vibrations, from starts that learned potentials proposed, and r²SCAN+rVV10, optB88-vdW and RPBE are single points on those structures. optB88-vdW is close kin to rev-vdW-DF2, so their agreement shows little, and RPBE has no dispersion, so it binds large fragments too weakly. A star marks what is adsorbed. Each fragment is alone in its cell on a clean face, where a film that grows is crowded and rough. Energies are electronic, with no zero-point energy unless they say so. The slab is Al48Ni36, with its lowest 48 atoms held, in a cell of 1.00 nm² by 25 Å, with a dipole correction. Its k-mesh is 2×2 shifted for structures and 3×3 shifted for energies, which are extrapolated from a Gaussian smearing of 0.2 eV. Each energy had a search for lower electronic states. rev-vdW-DF2's also tested for a magnet, and the other methods have spin only where it found one. Free molecules and solids were relaxed in rev-vdW-DF2 too, in cells and meshes of their own, and each method has one cutoff for them and the slab. Atoms count as bonded within 1.22 times the sum of their covalent radii plus 0.1 Å, and hollows of different stacking aren't told apart. Wavenumbers are with the slab held still, so by the reduced mass the stretch of a bond to one of its atoms is too low, by up to about half where that atom is much the lighter.", "search": "The learned potential PET-MAD relaxed 112 starts, which were made by docking it at random sites. It then tried 96 changes to the lowest. Another learned potential relaxed 144 more starts. DFT relaxed 5 of the proposed structures.", "known_errors": ["Against 9 binding energies of H, O and small molecules on Ru, Rh and Ir, derived from measurements, the mean absolute error was 0.33 eV (29% of the mean size) in rev-vdW-DF2, 0.49 (43%) in r²SCAN+rVV10, 0.33 (29%) in optB88-vdW and 0.29 (25%) in RPBE. In rev-vdW-DF2, all of them were too strong. RPBE's error is mostly that of NH₃ and two alkanes, which it binds too weakly or not at all. In rev-vdW-DF2, 7 differences between them of over 0.2 eV (0.61 on average) were 25% off, and 100% had the right sign. So rev-vdW-DF2 missed our pass mark (0.2 eV and 25%, with differences under 50% off and 85% right in sign). Trends between faces are barely tested. No measured case had a halogen, a precursor or a large ligand, or was on Mo or a compound.", "A random 75 early fragments were searched again, about three times as hard and from another seed. In rev-vdW-DF2 that found a state over 0.1 eV lower (3% of a mean formation energy) in 6 of them, by at most 0.8 eV. The larger ones among them had had about 50 to 65 starts on PET-MAD, where later ones have 112."], "first_starts_that_became_something_else_on_PET-MAD": {"CH3C(CH3)NCCHN* + H*": 2, "cyclo[C(CH3)2CH(CHN)N]*": 1, "CH3C(CH3)NCHNCH*": 1, "CH3C(CH3)NCHCN* + H*": 1, "others": 2}, "formation_energy_eV": {"reaction": "5 CH4(g) + 2 NH3(g) → CH3C(CH3)NCHCHN* + 9 H2(g)", "rev-vdW-DF2": 3.08, "r²SCAN+rVV10": 3.78, "optB88-vdW": 2.83, "RPBE": 5.45, "range": "2.62 eV, 69% of their mean size (0.95 eV without RPBE)", "signs": "agree"}, "in_rev-vdW-DF2": {"bonded": "C to 1 Al (×2); N to 1 Al; N to 2 Al", "bonds_to_the_slab_Å": {"C5–Al(s)": [2.11], "N10–Al(s)": [1.92], "C13–Al(s)": [2.4], "N15–Al(s)": [1.89, 1.9]}, "own_bonds_Å": {"C1–C5": 1.53, "C5–C6": 1.53, "C5–N10": 1.5, "N10–C11": 1.34, "C11–C13": 1.42, "C13–N15": 1.39}, "bader_charge_e": -2.89, "bader_charges_e": {"C1": 0.01, "C5": -0.25, "C6": 0.01, "N10": -1.37, "C11": 0.39, "C13": 0.12, "N15": -1.75}, "work_function_eV": {"clean": 4.22, "with_it": 3.89}, "largest_move_of_a_slab_atom_Å": 0.19, "poses_and_their_eV_above_it_on_the_structures_mesh": [["C to 1 Al (×2); N to 1 Al; N to 2 Al", 0.0], ["C to 1 Al; N to 2 Al (×2)", 0.08], ["C to 1 Al; N to 2 Al (×2)", 0.14], ["C to 1 Al; N to 1 Al; N to 2 Al", 0.27]], "structure_Å": "C1 0.00 0.00 2.96; H2 -0.34 0.32 3.96; H3 0.60 0.82 2.53; H4 0.68 -0.85 3.10; C5 -1.16 -0.44 2.07; C6 -1.89 -1.58 2.78; H7 -1.24 -2.46 2.91; H8 -2.79 -1.90 2.24; H9 -2.23 -1.25 3.79; N10 -2.16 0.64 1.78; C11 -1.95 1.89 2.24; H12 -1.14 2.05 2.96; C13 -2.67 3.06 1.92; H14 -2.32 3.94 2.49; N15 -3.87 3.22 1.23; Al(s) -0.46 -0.96 0.15; Al(s) -2.82 0.55 -0.02; Al(s) -1.18 3.03 0.03; Al(s) -3.69 4.64 -0.02; Al(s) -5.08 2.31 0.10"}, "run_times": ["a search for a fragment's poses with the learned potential PET-MAD (99 atoms): 657 s on 16 vCPUs (AMD EPYC).", "relaxations with a learned potential, and not DFT (99 atoms): 12 s on one shared H100.", "rev-vdW-DF2 relaxation of a slab, 6 runs (84 to 99 atoms): 53 to 163 s each on 16 vCPUs (AMD EPYC, Intel Xeon).", "rev-vdW-DF2 single point on a slab, with a search for lower electronic states, 4 runs (84 to 99 atoms): 25 to 516 s each on 16 vCPUs (AMD EPYC, Intel Xeon).", "r²SCAN+rVV10 single point on a slab, with a search for lower electronic states, 2 runs (84 to 99 atoms): 184 to 214 s each on 16 vCPUs (Intel Xeon).", "optB88-vdW single point on a slab, with a search for lower electronic states, 2 runs (84 to 99 atoms): 37 to 113 s each on 16 vCPUs (AMD EPYC, Intel Xeon).", "RPBE single point on a slab, with a search for lower electronic states, 2 runs (84 to 99 atoms): 47 to 58 s each on 16 vCPUs (Intel Xeon).", "rev-vdW-DF2 force constants of an adsorbate by finite differences in the DFT code, 3 runs (99 atoms): 391 to 670 s each on 16 vCPUs (AMD EPYC, Intel Xeon)."]}